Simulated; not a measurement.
{"formula": "Mg4In15Ga", "space_group": "P4/mmm", "property": "Bader charges", "method": {"name": "r²SCAN, with Bader's analysis of the density", "program": "our DFT code", "known_error": "In our tests on over 100 crystals, our DFT code's and VASP's mean charges of an element differed by 0.01 e in the median, and by about 0.3 e at most, in perchlorates, where our DFT code's match a calculation with all the electrons."}, "notes": ["Sites are numbered by element in the order of the structure's list, and are given only where an element's atoms differ by 0.05 e or more.", "A Bader charge is not an oxidation state: in a salt it's usually smaller, and in an alloy it also counts how the atoms share the space.", "Our own script averages the atoms' charges, and gives any maximum of the density on a bond between two like atoms of a non-metal or metalloid to those atoms.", "Electrons between the atoms, as in an electride, count as an atom's unless the density has a maximum there."], "values": {"mean_charges_e": {"Mg": 1.44, "In": -0.38, "Ga": -0.11}, "charges_of_unlike_sites_e": {"In1": 0.04, "In2": -0.48, "In3": -0.5, "In4": -0.49, "In5": -0.21, "In6": -0.48}, "mean_basin_volumes_Å3": {"Mg": 8.5, "In": 28.6, "Ga": 22.3}}, "structure": {"cell": {"a": 4.588, "c": 23.094}, "sites": [["Mg", "2g", 0, 0, 0.2002], ["Mg", "2g", 0, 0, 0.4], ["In", "1c", 0.5, 0.5, 0], ["In", "2e", 0, 0.5, 0.5], ["In", "2h", 0.5, 0.5, 0.2003], ["In", "2h", 0.5, 0.5, 0.4002], ["In", "4i", 0, 0.5, 0.0997], ["In", "4i", 0, 0.5, 0.3002], ["Ga", "1a", 0, 0, 0]], "relaxed_in": "r²SCAN", "starting_structure": "a calculated one from the Alexandria database"}, "ground_state": {"method": "r²SCAN", "program": "our DFT code", "energy_above_hull_meV_per_atom": 38, "magnetic_order": "none"}, "run_times": {"this_property": ["Our DFT code, r²SCAN single point with Bader charges (20 atoms, 400 k-points): 34 s on 16 vCPUs (AMD EPYC)."]}}